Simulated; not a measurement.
{"formula": "SrAuSb", "space_group": "P-6m2", "property": "Mössbauer parameters", "of": {"nucleus": "121Sb"}, "method": {"name": "r²SCAN+rVV10", "program": "dft", "known_error": "In our tests its isomer shifts missed 16 measured ones by 0.5 mm/s on average, and its quadrupole couplings missed 83 measured ones of various elements, three of them Sb's, by 10% in the median."}, "notes": ["The parameters are for atoms at rest. Velocities are for the γ ray of 37.13 keV. The coupling is eQVzz, for the ground level's tabulated quadrupole moment Q of −543 mb (Stone, IAEA, INDC(NDS)-0833, 2021).", "The isomer shift is against InSb, from the density at the nucleus by a straight line that is fitted to the measured shifts of 16 sites. In our tests that line put InSb itself at +0.47 mm/s, and not at zero. How well it ranks similar crystals hasn't been tested.", "Spin–orbit coupling is left out, which can move the gradients at and beside Au and Sb. In our tests it moved some heavy elements' by next to nothing, and Bi's in Bi₂Se₃ by over half."], "values": {"sites": {"Sb": {"isomer_shift_mm_per_s": 1.41, "quadrupole_coupling_mm_per_s": 9.93, "Vzz_1e21_V_per_m2": -22.6, "asymmetry": 0, "Vzz_axis": "along c"}}}, "structure": {"cell": {"a": 4.655, "c": 4.499}, "sites": [["Sr", "1a", 0, 0, 0], ["Au", "1d", "1/3", "2/3", 0.5], ["Sb", "1f", "2/3", "1/3", 0.5]], "relaxed_in": "r²SCAN+rVV10", "starting_structure": "a calculated one from the Alexandria database"}, "ground_state": {"method": "r²SCAN+rVV10", "program": "dft", "energy_above_hull_meV_per_atom": 41, "magnetic_order": "none"}, "notes_on_the_results": {"notes": ["By Löwdin's projections, Sb's valence shell holds 1.54 s and 3.94 p electrons, of which the p orbital along the axis of Vzz holds 1.46 electrons, and the two across it 1.24 each on average. These counts move charge from anions to cations, so they compare only between sites with like neighbours, and to about 0.03 electron. In our tests such counts followed large changes of a gradient, but not always those of about 10%. In a few test crystals an s electron was worth about −19 mm/s of shift, and a p electron +1.", "The remaining notes are on the crystal's structure and ground state.", "The crystal lies 41 meV per atom above another structure of this formula, in space group P6_3/mmc."]}, "run_times": {"this_property": ["r²SCAN+rVV10 single point with electric field gradients (3 atoms, 14,400 k-points): 25 s on 16 vCPUs (Intel Xeon).", "r²SCAN+rVV10 single point with electric field gradients (3 atoms, 5,400 k-points): 16 s on 4 vCPUs (AMD EPYC).", "r²SCAN+rVV10 single point (3 atoms, 2,940 k-points): 30 s on 4 vCPUs (Intel Xeon).", "Together these used 9.7 vCPU-minutes."]}}